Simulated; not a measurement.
{"material": "amorphous B₅₉H₄₁ at 1.820 g/cm³", "family": "covalent amorphous films", "design": {"base": "B", "second": "H", "second_percent": 41, "third": null, "third_percent": 0, "fourth": null, "fourth_percent": 0, "packing": 96}, "nominal_atomic_percent": {"B": 59.0, "H": 41.0}, "method": "One cell of this glass, which learned potentials quenched from the melt and DFT then relaxed. One cell's values scatter about the glass's. Springs hindered gas molecules from forming while it was hot, and where there is Si they also hinder any O from bonding to C or H. The density is an input. So fast a quench leaves far more dangling bonds than a real film has, and the composition may really crystallise or unmix. VASP then calculated the cells in r²SCAN+rVV10 at one k-point, without spin. A cell counts as relaxed if no force is over 0.15 eV/Å. A learned potential proposes how the ions follow a strain or a field, and directions in which it slides are pinned. That can leave one cell's modulus a fifth too high. The moduli are Voigt's averages, an upper bound. Neighbours are counted within 0.4 Å of the sum of their covalent radii but not across four-membered rings, and their means are over the atoms other than hydrogen. The mean bond length averages each kind of bond's median, and leaves out bonds to hydrogen. The formation energy is from the elements' crystals and molecules, whose runs had their own cutoff and k-meshes, with no correction. The electrons' responses are plain r²SCAN's. The spectrum is of independent electrons on a finer mesh, with the empty bands raised by HSE06's shift. The index is at 633 nm, from ε∞ in a finite field, with that spectrum's dispersion. A defect's absorption can pull a cell's index below √ε∞.", "check_against_measurements": {"summary": "Against measurements on deposited films, at their measured densities, this method's mean error, and its root-mean-square error in a change, were: Young's modulus 15% high and 31% (9 cases, and 4 with no value); index 31% high and 76% (10 cases, and 7 with no value); dielectric constant κ 4% low and 23% (13 cases, and 1 with no value). Over amorphous materials of all sorts, they were 1% high and 2% for 50 bond lengths, and 1% high and 13% for 53 coordination numbers. The index did no better than predicting no change. No formation energy or thermal conductivity was compared.", "properties": {"Young's modulus": {"bar": "missed, with an error in a change of 31%, against a bar of 22% and 143% for predicting no change", "least_change_taken_as_resolved": "37%"}, "dielectric constant κ": {"bar": "missed, with an error in a change of 23%, against a bar of 15% and 40% for predicting no change", "least_change_taken_as_resolved": "27%"}, "mean bond length": {"bar": "missed, with an error in a change of 2.7% among films, against a bar of 2% and 22% for predicting no change", "least_change_taken_as_resolved": "4%"}, "mean coordination number": {"bar": "missed, with an error in a change of 13% (15% among films), against a bar of 10% and 69% for predicting no change", "least_change_taken_as_resolved": "17%"}}, "failed": {"refractive index": "an error in a change of 76%, against a bar of 3.5% and 18% for predicting no change"}}, "atoms_in_the_cell": {"B": 81, "H": 57}, "density_g_per_cm3": 1.82, "youngs_modulus_gpa": 174.021, "mean_coordination": 6.185, "mean_bond_length_angstrom": 1.762, "formation_energy_ev_per_atom": 0.061, "pressure_gpa": 13.721, "bulk_modulus_gpa": 116.66, "shear_modulus_gpa": 69.532, "failures": [], "structure_from_the_learned_potential": {"cubic_cell_side_angstrom": 9.478, "positions_angstrom": {"B": [[3.096, 9.394, 1.564], [3.573, 9.391, 6.167], [8.266, 1.715, 4.524], [4.255, 2.535, 7.297], [9.069, 2.942, 3.494], [7.061, 8.45, 5.675], [8.866, 0.156, 3.893], [8.476, 3.971, 0.74], [6.404, 4.265, 0.823], [1.848, 6.209, 0.657], [5.103, 7.7, 0.965], [7.775, 0.817, 0.152], [3.733, 3.591, 5.881], [1.53, 1.932, 6.56], [9.15, 1.185, 1.27], [4.43, 8.503, 2.378], [6.972, 4.421, 6.179], [7.278, 0.76, 3.491], [8.479, 8.804, 6.644], [5.943, 1.911, 2.412], [9.173, 1.561, 9.068], [4.874, 2.433, 5.55], [7.513, 1.393, 1.799], [5.34, 2.917, 1.181], [7.885, 4.38, 3.424], [5.021, 1.034, 6.543], [2.704, 1.942, 8.032], [3.252, 5.996, 3.24], [3.02, 8.931, 3.226], [6.172, 3.712, 2.572], [2.256, 0.473, 7.313], [6.137, 7.136, 6.334], [8.613, 7.97, 5.173], [8.632, 7.673, 7.904], [7.576, 2.156, 8.444], [5.525, 0.613, 3.422], [4.738, 6.019, 0.802], [2.669, 7.249, 8.912], [0.451, 0.393, 2.592], [1.919, 0.352, 5.708], [1.842, 1.721, 4.796], [2.141, 3.235, 5.426], [3.365, 5.744, 9.361], [7.663, 5.171, 4.835], [3.841, 7.51, 3.644], [0.434, 1.499, 3.997], [8.99, 6.242, 5.301], [4.348, 7.11, 9.034], [3.667, 8.526, 0.158], [4.613, 0.871, 4.905], [8.273, 9.413, 2.326], [3.279, 5.335, 1.585], [6.097, 5.548, 7.083], [4.712, 6.68, 2.4], [8.973, 6.035, 7.373], [6.225, 0.065, 4.774], [2.57, 3.33, 7.081], [3.845, 0.742, 7.726], [7.406, 3.87, 8.857], [8.656, 2.733, 1.876], [1.809, 5.863, 2.391], [1.637, 8.789, 2.297], [3.032, 0.544, 4.473], [2.058, 7.363, 3.401], [7.255, 6.588, 8.018], [6.147, 5.681, 5.367], [3.436, 2.411, 4.458], [1.922, 8.31, 0.643], [0.358, 2.866, 0.575], [7.678, 5.054, 1.919], [1.061, 7.267, 1.866], [8.938, 3.245, 8.679], [0.724, 2.119, 2.44], [0.098, 7.454, 6.485], [6.057, 2.928, 9.115], [7.599, 4.962, 7.619], [6.187, 1.486, 0.674], [7.057, 8.219, 7.391], [8.607, 4.764, 6.21], [7.276, 6.918, 4.726], [7.432, 2.595, 3.147]], "H": [[7.907, 8.371, 1.933], [5.401, 4.258, 3.27], [0.437, 5.651, 7.975], [3.312, 4.164, 1.708], [3.411, 5.204, 4.083], [1.142, 8.895, 9.466], [5.81, 2.866, 5.032], [1.608, 9.188, 7.889], [5.105, 5.251, 7.616], [4.073, 4.691, 5.728], [0.382, 2.054, 6.76], [5.193, 5.535, 4.726], [1.521, 4.125, 4.972], [6.359, 8.854, 8.067], [9.358, 4.071, 3.838], [3.644, 2.844, 3.378], [5.754, 5.329, 0.439], [7.02, 7.167, 3.598], [7.455, 6.207, 1.779], [5.02, 7.494, 6.334], [4.172, 2.949, 1.092], [7.616, 9.168, 9.42], [2.2, 7.286, 7.844], [1.263, 7.45, 6.499], [0.983, 5.647, 0.08], [9.366, 7.177, 1.843], [8.865, 5.113, 1.044], [0.433, 5.947, 4.624], [3.364, 4.839, 8.635], [6.77, 3.291, 6.231], [1.508, 7.351, 4.431], [5.093, 3.109, 8.175], [1.102, 4.987, 2.737], [1.818, 2.525, 2.309], [2.089, 4.238, 7.636], [6.079, 0.786, 6.96], [5.506, 0.575, 0.417], [7.372, 1.802, 7.345], [7.973, 1.989, 5.625], [3.714, 8.229, 6.231], [9.098, 7.924, 8.95], [9.32, 8.46, 4.249], [1.177, 8.979, 5.507], [9.403, 3.92, 6.118], [0.319, 0.88, 8.374], [3.156, 1.085, 1.38], [5.544, 9.041, 2.668], [6.227, 8.026, 0.827], [4.345, 7.499, 4.691], [6.961, 6.647, 9.157], [0.231, 3.714, 7.957], [8.843, 0.427, 6.741], [1.426, 3.335, 0.569], [5.711, 6.309, 2.885], [2.448, 2.1, 9.165], [4.145, 0.028, 8.781], [4.899, 7.266, 8.039]]}}, "structure_relaxed_by_dft": {"cubic_cell_side_angstrom": 9.478, "positions_angstrom": {"B": [[3.253, 9.404, 1.533], [3.553, 9.277, 6.319], [8.279, 1.707, 4.542], [4.166, 2.435, 7.297], [9.048, 2.965, 3.531], [7.177, 8.435, 5.706], [8.893, 0.138, 3.917], [8.431, 3.981, 0.711], [6.397, 4.261, 0.783], [1.84, 6.102, 0.677], [5.004, 7.809, 0.978], [7.791, 0.735, 0.18], [3.737, 3.547, 5.877], [1.519, 1.954, 6.579], [9.152, 1.181, 1.28], [4.525, 8.552, 2.502], [6.853, 4.413, 6.121], [7.271, 0.753, 3.493], [8.619, 8.778, 6.639], [5.877, 1.891, 2.449], [9.159, 1.522, 9.065], [4.678, 2.216, 5.357], [7.518, 1.416, 1.803], [5.324, 2.887, 1.168], [7.835, 4.428, 3.4], [5.0, 0.909, 6.584], [2.662, 1.904, 8.089], [3.21, 6.078, 3.301], [3.104, 9.093, 3.202], [6.131, 3.711, 2.566], [2.222, 0.423, 7.277], [6.163, 7.198, 6.363], [8.675, 7.928, 5.152], [8.736, 7.597, 7.881], [7.545, 2.098, 8.464], [5.507, 0.548, 3.463], [4.706, 6.077, 0.863], [2.585, 7.212, 8.948], [0.482, 0.397, 2.585], [2.005, 0.436, 5.67], [1.83, 1.822, 4.794], [2.08, 3.371, 5.518], [3.365, 5.738, 9.404], [7.616, 5.197, 4.811], [3.839, 7.557, 3.707], [0.45, 1.52, 3.981], [9.022, 6.167, 5.266], [4.327, 7.129, 9.031], [3.596, 8.529, 0.047], [4.65, 0.504, 5.048], [8.29, 9.391, 2.316], [3.299, 5.354, 1.642], [6.081, 5.596, 7.066], [4.707, 6.74, 2.439], [9.037, 5.952, 7.295], [6.236, 9.475, 4.894], [2.576, 3.31, 7.15], [3.791, 0.695, 7.804], [7.379, 3.839, 8.781], [8.644, 2.769, 1.89], [1.816, 5.898, 2.389], [1.714, 8.832, 2.275], [3.16, 0.872, 4.363], [2.059, 7.449, 3.378], [7.282, 6.577, 8.031], [6.113, 5.766, 5.352], [3.217, 2.74, 4.414], [1.962, 8.455, 0.602], [0.356, 2.836, 0.595], [7.633, 5.018, 1.876], [1.128, 7.326, 1.786], [8.924, 3.231, 8.69], [0.734, 2.146, 2.393], [0.182, 7.387, 6.436], [6.04, 2.907, 9.093], [7.567, 4.948, 7.559], [6.2, 1.453, 0.642], [7.181, 8.21, 7.407], [8.527, 4.702, 6.163], [7.293, 6.946, 4.699], [7.42, 2.567, 3.18]], "H": [[7.923, 8.341, 1.944], [5.357, 4.266, 3.254], [0.494, 5.528, 7.88], [3.407, 4.196, 1.822], [3.341, 5.299, 4.168], [1.23, 9.156, 0.013], [5.634, 2.603, 4.799], [1.556, 9.082, 7.762], [5.09, 5.31, 7.629], [4.262, 4.58, 5.798], [0.372, 2.052, 6.792], [5.155, 5.673, 4.7], [1.437, 4.305, 5.215], [6.489, 8.872, 8.084], [9.339, 4.086, 3.875], [3.478, 3.218, 3.368], [5.736, 5.349, 0.428], [7.051, 7.255, 3.578], [7.345, 6.163, 1.734], [5.086, 7.64, 6.395], [4.157, 2.923, 1.011], [7.656, 9.077, 9.477], [2.087, 7.219, 7.892], [1.352, 7.404, 6.353], [0.978, 5.491, 0.156], [9.424, 7.276, 1.706], [8.805, 5.14, 0.966], [0.439, 5.882, 4.548], [3.444, 4.809, 8.702], [6.483, 3.307, 6.105], [1.464, 7.462, 4.378], [5.085, 3.033, 8.143], [1.082, 5.03, 2.718], [1.822, 2.57, 2.283], [2.158, 4.217, 7.764], [6.045, 0.753, 7.073], [5.534, 0.531, 0.4], [7.356, 1.711, 7.373], [7.967, 1.949, 5.645], [3.532, 8.106, 6.395], [9.225, 7.83, 8.93], [9.358, 8.407, 4.179], [1.317, 9.044, 5.328], [9.255, 3.794, 6.055], [0.308, 0.855, 8.354], [3.395, 1.079, 1.306], [5.711, 8.872, 2.896], [6.119, 8.164, 0.803], [4.347, 7.545, 4.757], [6.984, 6.629, 9.177], [0.221, 3.677, 7.949], [9.024, 0.394, 6.686], [1.391, 3.376, 0.54], [5.732, 6.357, 2.87], [2.431, 2.022, 9.24], [4.21, 0.084, 8.845], [4.941, 7.29, 8.074]]}}, "run_times": ["melt and quenches on learned NEPs in LAMMPS, and an anneal on PET-MAD-S 1.6, 6 runs (138 to 142 atoms): 9,037 to 9,477 s each on 4 vCPUs (AMD EPYC).", "r²SCAN+rVV10 relaxation in VASP, 4 runs (138 to 142 atoms): 722 to 1,179 s each on 16 vCPUs (AMD EPYC).", "r²SCAN response to a field in VASP, 3 runs (142 atoms): 566 to 914 s each on 16 vCPUs (AMD EPYC, Intel Xeon).", "r²SCAN+rVV10 force constants in VASP, 3 runs (142 atoms): 523 to 759 s each on 16 vCPUs (AMD EPYC).", "r²SCAN+rVV10 elastic constants in VASP, 4 runs (138 to 142 atoms): 849 to 989 s each on 16 vCPUs (AMD EPYC, Intel Xeon).", "HSE06 levels in VASP, 3 runs (142 atoms): 39 to 72 s each on 16 vCPUs (AMD EPYC, Intel Xeon).", "r²SCAN optical spectrum in VASP, 3 runs (142 atoms): 209 to 322 s each on 16 vCPUs (AMD EPYC)."]}